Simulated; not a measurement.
{"formula": "HfS2", "space_group": "R-3m", "property": "point defect", "of": {"defect": "N on S's site", "site": ["S", "6c", 0, 0, 0.2106]}, "method": {"name": "HSE06 supercell at one k-point, with the atoms held where r²SCAN+rVV10 left them after a search in PBEsol, and corrected for its size", "program": "VASP 6.6.1, with our DFT code for the band gap and the permittivities, and pydefect 0.10.1 for the correction", "known_error": "Only two deep acceptors' levels were checked, which were 0.06 and 0.13 eV deeper than measured; it binds localised holes less deeply than our study in r²SCAN, by up to 2 eV in the widest gaps."}, "notes": ["VASP then ran HSE06 on four of the defect's structures and on the perfect cell, with the atoms held. Those are the states that were stable in r²SCAN or might become so, and the hybrid hasn't tested any other charge. The valence-band top is the perfect cell's highest level, moved by r²SCAN's step from its k-point to the true top, and the gap of 1.8 eV is HSE06's by our DFT code. These values leave out spin–orbit coupling, which hardly changes the ground state's gap.", "Only the nearest neighbours are listed, so longer bonds may be left out.", "A shallow level's depth isn't the hybrid's own, since the model takes its mass and permittivity from the study in r²SCAN.", "The remaining notes are on the crystal's structure and ground state.", "The gap in r²SCAN+rVV10 is typically 20 to 30% too narrow, by our tests."], "caution": "Some of these results are doubtful; see the notes after them.", "structure": {"cell": {"a": 3.632, "c": 35.655}, "sites": [["Hf", "6c", 0, 0, 0.0824], ["S", "6c", 0, 0, 0.2106], ["S", "6c", 0, 0, 0.3755]], "relaxed_in": "r²SCAN+rVV10", "starting_structure": "a calculated one from the Alexandria database"}, "values": {"host_band_gap_eV": 1.82, "stable_charges": [0, -1], "further_charges_may_be_stable": true, "transition_levels": [{"charges": "0/-1", "above_valence_band_eV": 0.03, "below_conduction_band_eV": 1.79, "kind": "shallow acceptor"}]}, "ground_state": {"method": "r²SCAN+rVV10", "program": "our DFT code", "energy_above_hull_meV_per_atom": 0, "magnetic_order": "none"}, "notes_on_the_results": {"notes": ["Charges from +1 to −1 were calculated, in a supercell of 48 atoms whose images lie 9.6 Å apart. There, at one mean-value k-point, away from Γ, VASP relaxed nine defect structures with PBEsol, and then, with r²SCAN+rVV10, the best at each charge that the defect held. A relaxation stops, often at its first step in the second functional, once it is predicted to gain under 4 meV more in the first or 8 meV in the second, and that gain is counted. One that runs out of steps may have up to 50 meV left. The size correction (after Kumagai and Oba) uses a static permittivity of 5 to 36 by axis. Of two sites it is on the one that is lowest at a charge of −1, by 0.03 eV in PBEsol. Its other charges were started only there, and on another site its levels may differ.", "As the Fermi level rises through the gap, the defect's charge goes from 0 to −1. (0/−1) is shallow: no deeper state of its hole was found, and a hydrogen-like model with a calculated band mass of 0.81 free-electron masses binds it by roughly 0.031 eV. No positive state was found to be stable in the gap (but no starting structure put a second hole into the first one's distortion).", "Counting from the valence-band top, the study from r²SCAN+rVV10's energies, in the same gap, has (0/−1) at 0.09 eV. That study's energy at a charge of 0 isn't plain r²SCAN's, whose self-interaction tends to spread a carrier. The trapped hole's energy is taken from its orbital, as calculated in the same structure without that carrier.", "At a charge of −1, it has 3 Hf at 2.04 Å, where S had 3 Hf at 2.54 Å, and lies 0.7 Å off the site."]}, "run_times": {"this_property": ["Our DFT code, r²SCAN single point, 2 runs (6 atoms): 6 s (100 k-points) and 9 s (338 k-points) on 4 vCPUs (AMD EPYC).", "Our DFT code, r²SCAN single point with band energies, 4 runs (6 atoms): from 6 s (100 k-points, bands at 39 k-points) to 9 s (100 k-points, bands at 61 k-points) on 4 vCPUs (AMD EPYC), summing to 29 s.", "Our DFT code, HSE06 single point with band energies, 2 runs (6 atoms, 128 k-points): 23 s (bands at 1 k-point) and 40 s (bands at 2 k-points) on 16 vCPUs (AMD EPYC).", "Our DFT code, r²SCAN DFPT Γ-point phonons, permittivity and Born charges with their ground state (6 atoms, 128 k-points, further k-points of its own for the field's response): 25 s on 16 vCPUs (AMD EPYC).", "pydefect, finite-size charge corrections, 21 runs: 2 to 7 s each on 4 vCPUs, summing to 73 s.", "Its runs, timed or not, include those on the perfect crystal, and the semilocal search for the defect's structures."]}}